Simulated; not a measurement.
{"formula": "Li2ScPuS4", "space_group": "P2/m", "property": "effective masses", "method": {"name": "r²SCAN without spin–orbit coupling or phonons, as the bare bands' conductivity masses, averaged over each edge's carriers at 300 K", "program": "The DFT code and BoltzTraP2 26.3.1", "known_error": "We have no test on magnets or on bands as narrow as its electrons', whose masses depend strongly on the functional, and whose real carriers often hop as small polarons."}, "notes": ["A carrier's mass is the harmonic mean over directions.", "The distance to the next band is the least at one k-point, among the states within 0.1 eV of the edge.", "A density-of-states mass is that of one band with both spins which would hold as many carriers.", "The moments are held in their order, which a real crystal may have lost at 300 K. Another order, even of nearly the same energy, can halve or double a heavy mass.", "In reality an actinide's 5f bands are much changed by spin–orbit coupling and by correlation, which are left out, so the figures for any edge that is made of them are only a rough guide.", "Coordinates of k are in the reciprocal axes of the conventional cell.", "The remaining notes are on the crystal's structure and ground state.", "A partly filled 5f shell has several states in r²SCAN, and a calculation can end in one that is up to 0.1 eV per atom above the lowest, with another gap and another ranking of the magnetic orders.", "r²SCAN puts the filled 5f levels of plutonium too high and the empty ones too low, so the real gap may be much wider than r²SCAN's.", "The ground state's two gaps alone don't show whether spin–orbit coupling has inverted the bands.", "With spin–orbit coupling a gap in r²SCAN is usually too narrow, unless the bands are inverted, so it needn't be nearer the real one than the gap without.", "r²SCAN can choose the wrong magnetic order, or give one to a crystal that really has none."], "caution": "Some of these results are doubtful; see the notes after them.", "values": {"electron_mass_mₑ": 7.5, "electron_masses_by_direction_mₑ": {"at 4° from c": 4.3, "along b": 7.7, "at 4° from the normal to the bc plane": 29}, "electron_density_of_states_mass_mₑ": 6.4, "effective_density_of_conduction_states_at_300_K_per_cm3": 4.1e+20, "conduction_bottom_at": "zone-boundary point k = (0.5, 0.5, −0.5)", "distance_to_the_next_conduction_band_of_its_spin_eV": 0.01, "distance_to_the_conduction_bottom_of_the_other_spin_eV": 0.26, "hole_mass_mₑ": 0.78, "hole_masses_by_direction_mₑ": {"along b": 0.35, "along c": 1.1, "normal to the bc plane": 24}, "hole_density_of_states_mass_mₑ": 1.5, "effective_density_of_valence_states_at_300_K_per_cm3": 4.6e+19, "valence_top_at": "zone-boundary point k = (0.5, 0, 0)", "distance_to_the_next_valence_band_of_its_spin_eV": 0.28, "distance_to_the_valence_top_of_the_other_spin_eV": 1.63}, "structure": {"cell": {"a": 6.513, "b": 3.86, "c": 6.68, "beta": 110.09}, "sites": [["Li", "1a", 0, 0, 0], ["Li", "1f", 0, 0.5, 0.5], ["Sc", "1e", 0.5, 0.5, 0], ["Pu", "1g", 0.5, 0, 0.5], ["S", "2m", 0.258, 0, 0.7663], ["S", "2n", 0.2502, 0.5, 0.2321]], "relaxed_in": "r²SCAN", "starting_structure": "a calculated one from the Alexandria database"}, "ground_state": {"method": "r²SCAN", "program": "dft", "energy_above_hull_meV_per_atom": 30, "magnetic_order": "ferromagnetic", "kind_of_order_is_decided_in_this_method": false}, "notes_on_the_results": {"notes": ["Spin–orbit coupling, which is left out, takes much of r²SCAN's gap, so the real masses may be far from these, and even several times lighter.", "The gap of these bands, 0.56 eV, is well under HSE06's, 1.41, so their edges may be other states than the real ones, or have other shapes.", "The remaining notes are on the crystal's structure and ground state.", "The ground state's moments on plutonium are the spins alone, without the orbital moments that spin–orbit coupling brings. The real moments on plutonium, and their order, may be quite different, or they may vanish.", "The magnetic order is undecided, since the lowest states are too close to rank with confidence."]}, "run_times": {"this_property": ["r²SCAN single point with band energies, 6 runs (8 atoms, 288 k-points, spin-polarised): from 24 s (bands at 2 k-points) to 85 s (bands at 255 k-points) on 16 vCPUs (Intel Xeon), summing to 5.2 min.", "BoltzTraP2, band interpolation and Boltzmann transport (8 atoms, 9 bands, 608 irreducible k-points): 16 s on 4 vCPUs (AMD EPYC).", "Together these used 85 vCPU-minutes."]}}